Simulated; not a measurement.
{"formula": "SrPd4Ge12", "space_group": "Im-3", "property": "plasma frequency and Fermi velocity", "method": {"name": "r²SCAN", "program": "The DFT code and BoltzTraP2 26.3.1", "known_error": "In our tests on 28 metals, its plasma frequencies missed the measured ones by 13% in the median and were mostly too high, most of all in the magnets Fe and FeSn, at 1.7 and 2.6 times the measured."}, "notes": ["BoltzTraP2 interpolated the bands from 647 irreducible k-points. The sums over the Fermi surface are at 300 K, without spin–orbit coupling. The plasma frequency is Drude's, unscreened. All electrons are taken to have one mean free path λ, which isn't calculated. Correlations that make electrons heavier are left out."], "structure": {"cell": {"a": 8.683}, "sites": [["Sr", "2a", 0, 0, 0], ["Pd", "8c", 0.25, 0.25, 0.25], ["Ge", "24g", 0, 0.1512, 0.3559]], "relaxed_in": "r²SCAN", "starting_structure": "a calculated one from the Alexandria database"}, "values": {"plasma_frequency_eV": 3.37, "rms_fermi_velocity_1e5_m_per_s": 4.14, "resistivity_times_mean_free_path_1e-16_ohm_m2": 19.7}, "ground_state": {"method": "r²SCAN", "program": "dft", "energy_above_hull_meV_per_atom": 108, "magnetic_order": "none"}, "notes_on_the_results": {"notes": ["On their own k-mesh, these sums have 0.49 states per eV and atom at the Fermi level."]}, "run_times": {"this_property": ["r²SCAN single point with band energies, 9 runs (17 atoms, 6×6×6 k-mesh): from 14 s (bands at 18 k-points) to 65 s (bands at 647 k-points) on 16 vCPUs, summing to 5.6 min.", "BoltzTraP2, band interpolation and Boltzmann transport, 5 runs (17 atoms): from 3 s (7 bands, 45 irreducible k-points) to 11 s (6 bands, 647 irreducible k-points) on 4 vCPUs (Intel Xeon), summing to 34 s.", "Together these used 92 vCPU-minutes."]}}